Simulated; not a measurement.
{"formula": "RbCuF3", "space_group": "I4/mcm", "property": "magnetic ordering temperature, exchange couplings and magnons", "method": {"name": "r²SCAN+U (U = 3 eV on Cu) fit to collinear orders' energies, with a classical Monte Carlo", "program": "The DFT code and UppASD 6.0.2", "known_error": "Our tests had too few crystals with such spins to give its error."}, "notes": ["The couplings are from the energies of collinear orders, with the relaxed crystal held. 14 runs were made, in cells of up to 20 atoms. The k-meshes have 32 to 75 points.", "The Curie–Weiss temperature is much rougher than an ordering temperature, and can have the wrong sign where couplings compete.", "With the same couplings, quantum spins S would have mean-field and Curie–Weiss temperatures (S + 1)/S times as large as these classical ones.", "With a U the couplings and magnons may still be too strong. Classical spins order too low, which can hide that in the temperature.", "The remaining notes are on the crystal's structure and ground state.", "In our tests on five chlorides and bromides, the gap in r²SCAN with a U was up to 1.5 eV too narrow. We have tested no fluoride, whose gap may be several eV too narrow.", "r²SCAN+U can choose the wrong magnetic order, or give one to a crystal that really has none."], "structure": {"cell": {"a": 5.99, "c": 7.91}, "sites": [["Rb", "4a", 0, 0, 0.25], ["Cu", "4d", 0, 0.5, 0], ["F", "4b", 0, 0.5, 0.25], ["F", "8h", 0.2221, 0.7221, 0]], "relaxed_in": "r²SCAN+U (U = 3 eV on Cu)", "starting_structure": "a calculated one from the Materials Project"}, "values": {"neel_temperature_K": null}, "ground_state": {"method": "r²SCAN+U", "program": "dft", "energy_above_hull_meV_per_atom": 0, "magnetic_order": "antiferromagnetic"}, "notes_on_the_results": {"notes": ["Without a U, this fit gave KCuF₃ five times its measured temperature, so with spins on Cu none of the figures below is given as a value.", "They are fitted to E = −Σ J e·e over pairs of unit vectors, so a positive J favours parallel spins. There are 7 couplings, out to 7.9 Å, which take in those of longer bonds. Of the couplings, 3 are too small to tell from none, and taken as none. The fit misses the energies by 0.04 meV per spin, where those energies span 35 meV per spin. The spins are Cu 1.0 μB, by the orders' net moments.", "The chief couplings in meV, each with the first atom's number of such neighbours and how their spins lie: Cu–Cu −15.7 (2 at 3.95 Å, opposed), +0.6 (4 at 4.24 Å, parallel), −0.9 (4 at 5.79 Å, opposed), −0.09 (2 at 7.91 Å, parallel).", "All of one atom's couplings add up to: Cu +37.3 meV. In such a sum each counts as positive where it favours this order. In the model, parallel spins lie 35 meV per spin above this order, with the structure held.", "In the model this order is stable against every small turn, so no spiral, canting or other order lies lower.", "In a classical Monte Carlo (UppASD) it orders at 70 K, against 144 K in mean field. The Curie–Weiss temperature is −127 K.", "Magnons, by UppASD's linear spin-wave theory without anisotropy: their band is 79 meV wide, and long waves travel at 42 km/s in the fastest direction and 13 in the slowest."]}, "run_times": {"this_property": ["r²SCAN+U single point, 13 runs (spin-polarised): from 8 s (10 atoms, 75 k-points) to 32 s (20 atoms, 32 k-points) on 4 vCPUs (AMD EPYC), summing to 4.4 min.", "r²SCAN+U single point (20 atoms, 32 k-points, spin-polarised): 14 s on 16 vCPUs (AMD EPYC).", "UppASD, classical Heisenberg Monte Carlo temperature scan with the model's ground state and spin waves (4 spins and 24 couplings per cell, supercells of some thousands of spins): 17 s on 16 vCPUs (Intel Xeon).", "Together these used 26 vCPU-minutes."]}}